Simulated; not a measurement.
{"series": "Sharp joins of Co and Mo", "what_changes": "their faces or their orientation, and with those the strains of the match", "about": "These values are gathered from the members' own records, and the series may have further members that aren't given here. A pair of members is compared in the methods that have both. The methods disagree on it if two put it in opposite orders, each by more than any stated margin, and it's otherwise too close to tell if one is within that margin. Signs are counted likewise. A percentage is null where the mean size is within the margin. Agreement between methods doesn't show that they're right.", "quantities": [{"quantity": "the specific resistance at 300 K, in fΩ m²", "methods_and_checks": ["Landauer transmission at zero bias between perfect leads, by plane-wave DFT, with every method on one structure. The value is 1/G − (1/G₁ + 1/G₂)/2, where G₁ and G₂ are the ballistic conductances of the two leads alone. In a magnet each spin's resistance is found alone, and the two are combined in parallel. This method missed its lab check. On sharp joins of 27 pairs of elemental metals, the main method differed from the resistances measured in cold, mostly sputtered multilayers by a factor of 1.8 on average, with 16 too high, and several off by over threefold. A magnet counted by a quarter of the sum of its two spins' resistances. Without the 4 pairs that mix most in those samples the mean factor was 1.6. Where two pairs' measurements differ by over 75%, it ordered them rightly 83% of the time. Through a layer of h-BN it was many orders of magnitude under the one measurement, whose transferred sheet may not have been in clean contact. We found no usable measurement for a conducting liner, a residue or a compound's join."], "members": [{"member": "Mo(110) | Co(0001)"}, {"member": "Mo(110) | Co(0001), in a second orientation"}]}, {"quantity": "the work of adhesion (the least, where several interfaces were parted), in J/m²", "methods_and_checks": ["Plane-wave DFT, at 0 K, with the other methods as single points. Works of adhesion missed our lab check, on 12 similar pairs, nearly all with Cu. Clean cells at 0 K differed from the measurements, most of which were made hot, by 99% of their size on average (10 too high)."], "members": [{"member": "Mo(110) | Co(0001)"}, {"member": "Mo(110) | Co(0001), in a second orientation"}]}]}